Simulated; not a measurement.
{"formula": "Nb2Se2S", "space_group": "P2_1/m", "property": "relaxed structure and formation energy", "method": {"name": "r²SCAN", "program": "dft", "known_error": "On compounds other than oxides and halides in our tests, it missed measured formation enthalpies by 0.06 eV per atom and volumes by 1.6% on average. Its competing phases and elements may have used any of our builds. Put on one zero, their energies agreed within 0.13 meV per atom in nine of ten, but about one magnetic run in fifty ended in another state."}, "notes": ["A learned potential took the relaxation's first steps, and DFT finished it. No distortion of lower symmetry was looked for, except any that an order of spins or orbitals brings, so the crystal may be unstable against one.", "The hull is built from a list of measured and predicted phases of these elements, in the same method. Most of those were relaxed by a learned potential and then loosely by DFT, which in a few left the potential's cell as it was.", "In our tests the cohesive energies of 22 transition metals missed by 0.4 eV per atom on average, and a compound carries its elements' errors in proportion.", "The states at the Fermi level are averaged over about 0.1 eV.", "A label such as Nb1 counts that element's sites, in the structure's order.", "The formation energy is relative to bcc Nb, trigonal Se and orthorhombic S₈.", "Our list of phases has no other structure of this formula, so none was compared."], "values": {"formation_energy_eV_per_atom": -1.103, "energy_above_hull_meV_per_atom": 38, "cohesive_energy_eV_per_atom": 5.28, "band_gap_eV": 0.0, "states_at_fermi_level_per_eV_per_atom": 0.37, "unenhanced_sommerfeld_coefficient_mJ_per_K2_per_mol_of_atoms": 0.88, "density_g_per_cm3": 6.28, "volume_Å3_per_atom": 19.86, "magnetic_order": "none", "dimensions_of_bonding": 3, "is_polar": false, "nearest_neighbours_Å": {"Nb–S": 2.45, "Nb–Se": 2.52}, "neighbours": {"Nb1": "5 Se (1 at 2.52, 2 at 2.56 and 2 at 2.73 Å), 1 S at 2.63 Å and 5 Nb (2 at 3.11, 1 at 3.33 and 2 at 3.45 Å) [NbSe₅S octahedron, angles 78 to 104°]", "Nb2": "3 S at 2.45 Å, 3 Se (2 at 2.73 and 1 at 2.96 Å) and 3 Nb (2 at 2.89 and 1 at 3.33 Å) [NbS₃Se₃ octahedron, angles 75 to 108°]", "Se1": "3 Nb (1 at 2.52 and 2 at 2.56 Å)", "Se2": "5 Nb (4 at 2.73 and 1 at 2.96 Å)", "S": "4 Nb (3 at 2.45 and 1 at 2.63 Å)"}, "lowest_mixture_of_other_formulas": [{"formula": "Nb5Se8", "space_group": "P6_3/mmc", "share_of_atoms": 0.473, "formation_energy_eV_per_atom": -1.043, "structure_is_by_analogy": true}, {"formula": "Nb2S3", "space_group": "P6_322", "share_of_atoms": 0.273, "formation_energy_eV_per_atom": -1.341, "structure_is_from": "our own calculations"}, {"formula": "Nb3Se3S", "space_group": "P6_3/m", "share_of_atoms": 0.255, "formation_energy_eV_per_atom": -1.109, "structure_is_by_analogy": true}], "energy_above_that_mixture_meV_per_atom": 38}, "structure": {"cell": {"a": 6.5, "b": 3.446, "c": 9.177, "beta": 104.91}, "sites": [["Nb", "2e", 0.1197, 0.25, 0.1367], ["Nb", "2e", 0.3251, 0.25, 0.5085], ["Se", "2e", 0.7263, 0.25, 0.0131], ["Se", "2e", 0.9706, 0.25, 0.6572], ["S", "2e", 0.5113, 0.25, 0.3082]], "relaxed_in": "r²SCAN", "before_relaxation": {"source": "a calculated one, made by putting other elements into a structure from the Materials Project or the Crystallography Open Database and relaxing it with the learned potential PET-OMat", "space_group": "P2_1/m", "cell": {"a": 6.567, "b": 3.42, "c": 9.205, "beta": 104.38}, "sites": [["Nb", "2e", 0.1203, 0.25, 0.1378], ["Nb", "2e", 0.326, 0.25, 0.5104], ["Se", "2e", 0.7258, 0.25, 0.0164], ["Se", "2e", 0.9722, 0.25, 0.6559], ["S", "2e", 0.5041, 0.25, 0.3046]]}}, "notes_on_the_results": {"notes": ["Through its 5 Se and 1 S, Nb1 shares a face with 1 Nb, edges with 4 Nb, and corners with 6 Nb (Nb–S/Se–Nb 122 to 131°). Through its 3 Se and 3 S, Nb2 shares a face with 1 Nb, edges with 6 Nb, and corners with 6 Nb (Nb–S/Se–Nb 122 to 131°).", "No lower state came from starting with parallel or opposed spins."]}, "run_times": {"relaxation_and_ground_state": ["The learned potential PET-MAD, first guess at the structure, which DFT may not use (10 atoms): 17 s on 4 vCPUs (AMD EPYC).", "r²SCAN single point, 5 runs (10 atoms): from 11 s (150 k-points, light settings) to 15 s (48 k-points, spin-polarised) on 4 vCPUs (AMD EPYC), summing to 62 s.", "r²SCAN single point, 9 runs: from 6 s (10 atoms, 150 k-points, spin-polarised, light settings) to 26 s (20 atoms, 90 k-points, spin-polarised, light settings) on 16 vCPUs (AMD EPYC), summing to 1.9 min.", "r²SCAN relaxation, 2 runs (10 atoms): 13 s (180 k-points, 8 steps) and 20 s (432 k-points, 6 steps) on 16 vCPUs (AMD EPYC).", "r²SCAN single point with band energies (10 atoms, 240 k-points, bands at 317 k-points): 14 s on 16 vCPUs (AMD EPYC).", "Together these used 49 vCPU-minutes."]}}